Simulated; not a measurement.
{"formula": "BaMn2O(PO4)2", "space_group": "C2", "property": "surface energy and band edges", "of": {"face": "(2 0 -1)", "termination": "half a plane of O, with O at 0.56 Å and Mn at 0.70 Å beneath it as cut"}, "method": {"name": "r²SCAN+U (U = 1.7 eV on Mn) on a slab", "program": "dft"}, "notes": ["The cut leaves half of one plane on each side, and a face that ends in a whole plane can have very different values.", "The cut breaks 6.6 Mn–O (1.81 to 1.98 Å) and 4.4 Ba–O (2.74 Å) bonds per nm², for the two new faces together.", "The slab is bare and stoichiometric. A learned potential (PET-OMat) chose its cut and starting positions, from which r²SCAN+U relaxed it, with its middle held.", "The remaining notes are on the crystal's structure and ground state.", "In our tests on oxides, the gap in r²SCAN with a U missed measured ones by 0.5 eV on average, and was about as often too wide as too narrow.", "r²SCAN+U can choose the wrong magnetic order, or give one to a crystal that really has none."], "caution": "Some of these results are doubtful; see the notes after them.", "values": {"surface_energy_J_per_m2": null, "ionisation_energy_eV": null, "electron_affinity_eV": null}, "structure": {"cell": {"a": 8.942, "b": 4.941, "c": 8.478, "beta": 94.84}, "sites": [["Ba", "2a", 0, 0, 0], ["Mn", "4c", 0.1456, 0.4986, 0.6187], ["P", "4c", 0.1659, 0.4821, 0.2549], ["O", "2b", 0, 0.6779, 0.5], ["O", "4c", 0.0061, 0.4435, 0.7853], ["O", "4c", 0.2126, 0.3465, 0.4185], ["O", "4c", 0.2009, 0.787, 0.2568], ["O", "4c", 0.2527, 0.8309, 0.8671]], "relaxed_in": "r²SCAN+U (U = 1.7 eV on Mn)", "starting_structure": "a calculated one from the Materials Project", "slab": {"atoms": 84, "thickness_A": 12.3, "surface_cell": {"a": 4.94, "b": 18.49, "gamma": 90.0}}}, "ground_state": {"method": "r²SCAN+U", "program": "dft", "energy_above_hull_meV_per_atom": 30, "magnetic_order": "ferromagnetic", "kind_of_order_is_decided_in_this_method": false}, "notes_on_the_results": {"notes": ["More than 3.5 Å below the face, neighbouring atoms move 0.9 Å against each other as the slab relaxes, so it may no longer be a piece of this crystal. So its figures are unreliable, and none is given as a value.", "In the slab, the orbitals that have a U started from the crystal's own filling. The free atoms were slightly shaken. Some or all of the outer Mn ions ended in another filling than the crystal's. The outer ions' other fillings weren't searched, and one may lie lower.", "The remaining notes are on the crystal's structure and ground state.", "The magnetic order is undecided, since the lowest states are too close to rank with confidence."], "on_the_method": {"known_error": "None applies, since it gives no value."}}, "run_times": {"this_property": ["The learned potential PET-OMat, first guess at the structure, which DFT may not use (14 atoms): 12 s on 4 vCPUs (AMD EPYC).", "The learned potential PET-OMat, screening and relaxations of candidate slabs, 4 runs (at most 96 atoms): from 98 s (1 face) to 8.7 min (14 faces) on 16 vCPUs, summing to 18 min.", "r²SCAN+U relaxation in a fixed cell, 7 runs (spin-polarised): from 23 s (14 atoms, 80 k-points, 6 steps) to 3.8 min (84 atoms, 4 k-points, cell with vacuum, 8 steps) on 16 vCPUs (AMD EPYC), summing to 12 min.", "r²SCAN+U single point, 4 runs (14 atoms, spin-polarised): from 35 s (80 k-points) to 46 s (72 k-points) on 4 vCPUs (AMD EPYC), summing to 2.7 min.", "r²SCAN+U single point, 16 runs (spin-polarised): from 25 s (14 atoms, 162 k-points) to 23 min (84 atoms, 55 k-points, cell with vacuum) on 16 vCPUs (AMD EPYC), summing to 64 min.", "r²SCAN+U single point with band energies (84 atoms, 18 k-points, bands at 22 k-points, spin-polarised, cell with vacuum): 5.1 min on 16 vCPUs (AMD EPYC).", "r²SCAN+U single point with band energies (14 atoms, 50 k-points, bands at 1 k-point, spin-polarised): 18 s on 4 vCPUs (AMD EPYC).", "HSE06 single point with band energies (14 atoms, 50 k-points, bands at 4 k-points, spin-polarised): 40 s on 16 vCPUs (AMD EPYC).", "HSE06 single point, unfinished (56 atoms, 8 k-points, spin-polarised, cell with vacuum): 13 h on 16 vCPUs (AMD EPYC).", "Together these used 227 vCPU-hours.", "These runs were for 6 cuts of its faces together."]}}